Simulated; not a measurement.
{"formula": "CuMg2InSe4", "space_group": "Cm", "property": "second-order optical susceptibility", "method": {"name": "r²SCAN perturbation theory to third order, for the electrons at low frequency with the ions held, on the structure from r²SCAN+rVV10", "program": "The DFT code, with our own scripts for the figures over directions", "known_error": "The error of these figures isn't known, since our tests against measurement counted no such run."}, "notes": ["The response has local fields but no excitons, and keeps r²SCAN's own gap, which is about 0.3 eV on its k-mesh, though a mesh can miss the band edges.", "Copper's filled 3d levels lie too high in r²SCAN, which often makes the gap far too narrow, so the electrons' response may be several times too large.", "The remaining notes are on the crystal's structure and ground state.", "r²SCAN+rVV10 puts Cu's and Ag's filled d levels too high, so such a compound's gap is typically 0.6 to 1.1 eV too narrow, and can close."], "caution": "Some of these results are doubtful; see the notes after them.", "structure": {"cell": {"a": 15.263, "b": 4.158, "c": 7.186, "beta": 118.16}, "sites": [["Cu", "2a", 0, 0, 0], ["Mg", "2a", 0.247, 0, 0.587], ["Mg", "2a", 0.743, 0, 0.0988], ["In", "2a", 0.4896, 0, 0.5177], ["Se", "2a", 0.1809, 0, 0.194], ["Se", "2a", 0.4372, 0, 0.809], ["Se", "2a", 0.6842, 0, 0.6994], ["Se", "2a", 0.9367, 0, 0.2609]], "relaxed_in": "r²SCAN+rVV10", "starting_structure": "a calculated one, made by putting other elements into a structure from the Materials Project or the Crystallography Open Database and relaxing it with the learned potential PET-OMat"}, "values": {"powder_d_pm_per_V": null, "largest_d_with_pump_and_harmonic_polarised_alike_pm_per_V": null}, "ground_state": {"method": "r²SCAN+rVV10", "program": "dft", "energy_above_hull_meV_per_atom": 45, "magnetic_order": "none"}, "notes_on_the_results": {"notes": ["This run failed a check, so its figures are only in these notes, as calculated, and aren't given as values. In r²SCAN+rVV10 the gap is only 0.25 eV, under our limit of 0.3 eV, below which a response of third order may be far off. In r²SCAN+rVV10 the least direct gap is only 0.25 eV, under our limit of 0.7 eV, below which a response of third order depends strongly on the gap, and may not be converged.", "d = χ⁽²⁾/2 in pm/V, with x along a, y along b and z normal to both: d₁₂ = +322, d₃₃ = −169, d₃₂ = −134, d₃₁ = −90.7, d₁₃ = +65.8, d₁₁ = −49.8, and symmetry gives the rest.", "Kurtz and Perry's root mean square over orientations, as for a powder, is 261 pm/V. With the pump and its harmonic polarised alike, d reaches 429 pm/V, at θ = 69° from z and φ = 124° from x.", "The electrons' refractive index at low frequency is 2.509 for light polarised at θ = 63° from z and φ = 0° from x; 2.798 along b; 2.876 at θ = 27° from z and φ = 180° from x (x lies along a, and z is normal to a and b). Miller's ratio, the powder's d over the cube of the mean susceptibility of 6.46, is 0.968 pm/V. The run bounds its own numerical error at 0.72 pm/V in an entry of d."]}, "run_times": {"this_property": ["r²SCAN DFPT Raman tensors and χ⁽²⁾ with their ground state (8 atoms, 48 k-points, 972-point k-mesh for the density and further k-points of its own for the field's response): 14 min on 16 vCPUs (AMD EPYC)."]}}